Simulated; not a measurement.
{"formula": "LaCu2Sn", "space_group": "Pmmn", "property": "Mössbauer parameters", "of": {"nucleus": "119Sn"}, "method": {"name": "r²SCAN", "program": "dft", "known_error": "In our tests its isomer shifts missed 27 measured ones by 0.12 mm/s on average, and its splittings were typically a quarter off, and too large for tin(II)."}, "notes": ["The parameters are for atoms at rest. Velocities are for the γ ray of 23.87 keV. The splitting has the sign of eQVzz, for the excited level's tabulated quadrupole moment Q of −132 mb (Stone, IAEA, INDC(NDS)-0833, 2021).", "The isomer shift is against CaSnO₃ or SnO₂, from the density at the nucleus by a straight line that is fitted to the measured shifts of 27 sites. How well it ranks similar crystals hasn't been tested.", "Spin–orbit coupling is left out, which can move the gradients at and beside Sn. In our tests it moved some heavy elements' by next to nothing, and Bi's in Bi₂Se₃ by over half."], "structure": {"origin_choice": 2, "cell": {"a": 4.406, "b": 6.764, "c": 5.639}, "sites": [["La", "2a", 0.25, 0.25, 0.146], ["Cu", "4e", 0.25, 0.0353, 0.6244], ["Sn", "2b", 0.25, 0.75, 0.2996]], "relaxed_in": "r²SCAN", "starting_structure": "a calculated one from the Alexandria database"}, "values": {"sites": {"Sn": {"isomer_shift_mm_per_s": 1.61, "quadrupole_splitting_mm_per_s": -0.21, "Vzz_1e21_V_per_m2": 2.53, "asymmetry": 0.34, "Vzz_axis": "along a"}}}, "ground_state": {"method": "r²SCAN", "program": "dft", "energy_above_hull_meV_per_atom": 91, "magnetic_order": "none"}, "notes_on_the_results": {"notes": ["At Sn, a coarser mesh of k-points changes the quadrupole splitting by 0.02 mm/s.", "By Löwdin's projections, Sn's valence shell holds 1.40 s and 3.40 p electrons, of which the p orbital along the axis of Vzz holds 1.11 electrons, and the two across it 1.14 each on average. These counts move charge from anions to cations, so they compare only between sites with like neighbours, and to about 0.03 electron. In our tests an imbalance of under 0.2 electron followed the gradient poorly. In a few test crystals an s electron was worth about +3.6 mm/s of shift, and a p electron −0.4."]}, "run_times": {"this_property": ["r²SCAN single point with electric field gradients, 2 runs (8 atoms): 17 s (1,120 k-points) and 24 s (2,340 k-points) on 16 vCPUs (AMD EPYC).", "r²SCAN single point (8 atoms, 540 k-points): 37 s on 4 vCPUs (AMD EPYC).", "Together these used 13 vCPU-minutes."]}}